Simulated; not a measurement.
{"formula": "Rb2PbTh2Te6", "space_group": "C2/m", "property": "electric field gradients and quadrupole couplings", "method": {"name": "r²SCAN+rVV10", "program": "dft", "known_error": "In our tests on 74 crystals, 83 quadrupole couplings of various elements lay typically 10% from the measured ones, and within 25% four times in five, though small ones can be far off."}, "notes": ["The gradients are for atoms at rest. Vzz is the tensor's principal value of largest size. A coupling is the size of eQVzz/h, for the isotope's tabulated quadrupole moment Q (Stone, IAEA, INDC(NDS)-0833, 2021). A site's number counts its element's sites in the structure's order.", "Spin–orbit coupling is left out, which can move the gradients at and beside Pb, Th and Te. In our tests it moved some heavy elements' by next to nothing, and Bi's in Bi₂Se₃ by over half.", "We haven't compared a gradient at Pb and Th with measurement, so the known error doesn't cover it.", "The remaining notes are on the crystal's structure and ground state.", "The gap in r²SCAN+rVV10 is typically 20 to 30% too narrow, by our tests.", "With spin–orbit coupling a gap in r²SCAN+rVV10 is usually too narrow, so it needn't be nearer the real one than the gap without."], "values": {"sites": {"Rb": {"Vzz_1e21_V_per_m2": -2.4, "asymmetry": 0.36, "Vzz_axis": "at 46° to its shortest bond (to Te)", "isotope": "87Rb", "quadrupole_coupling_size_MHz": 7.75, "highest_NQR_line_MHz": 3.96}, "Pb": {"Vzz_1e21_V_per_m2": -4.81, "asymmetry": 0.36}, "Th": {"Vzz_1e21_V_per_m2": 2.36, "asymmetry": 0.27, "isotope": "229Th", "quadrupole_coupling_size_MHz": 177, "highest_NQR_line_MHz": 52.5}, "Te1": {"Vzz_1e21_V_per_m2": 12.0, "asymmetry": 0.12}, "Te2": {"Vzz_1e21_V_per_m2": 12.2, "asymmetry": 0.09}}}, "structure": {"cell": {"a": 7.936, "b": 13.784, "c": 8.891, "beta": 106.56}, "sites": [["Rb", "4g", 0, 0.1609, 0], ["Pb", "2c", 0, 0, 0.5], ["Th", "4h", 0, 0.3333, 0.5], ["Te", "4i", 0.2829, 0, 0.2924], ["Te", "8j", 0.2394, 0.1726, 0.7065]], "relaxed_in": "r²SCAN+rVV10", "starting_structure": "a calculated one from the Alexandria database"}, "ground_state": {"method": "r²SCAN+rVV10", "program": "dft", "energy_above_hull_meV_per_atom": 5, "magnetic_order": "none"}, "run_times": {"this_property": ["r²SCAN+rVV10 single point with electric field gradients (11 atoms, 100 k-points): 16 s on 16 vCPUs (Intel Xeon)."]}}